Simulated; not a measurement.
{"formula": "Ba6SnGe2", "space_group": "Immm", "property": "electric field gradients and quadrupole couplings", "method": {"name": "r²SCAN", "program": "dft", "known_error": "In our tests on 74 crystals, none a known magnet or with a U, 83 quadrupole couplings lay typically 10% from the measured ones, but small ones can be far off, and in four salts with nearly degenerate d orbitals Fe's Mössbauer splittings were mostly 1.6 to 3 times too large."}, "notes": ["The gradients are for atoms at rest. Vzz is the tensor's principal value of largest size. A coupling is the size of eQVzz/h, for the isotope's tabulated quadrupole moment Q (Stone, IAEA, INDC(NDS)-0833, 2021). A site's number counts its element's sites in the structure's order.", "Spin–orbit coupling is left out, which can move the gradients at and beside Sn. In our tests it moved some heavy elements' by next to nothing, and Bi's in Bi₂Se₃ by over half.", "The gradients are those of the magnetic state, whose order, uneven filling of the orbitals or slight distortion can give a site a gradient or an asymmetry that the structure's symmetry forbids. Where it makes a site's atoms differ, the largest is given. An NQR line leaves out the hyperfine field of that order, which would split it.", "The remaining notes are on the crystal's structure and ground state.", "r²SCAN can choose the wrong magnetic order, or give one to a crystal that really has none."], "caution": "Some of these results are doubtful; see the notes after them.", "structure": {"cell": {"a": 10.885, "b": 11.63, "c": 11.988}, "sites": [["Ba", "8l", 0, 0.2019, 0.2266], ["Ba", "8m", 0.3017, 0, 0.329], ["Ba", "8n", 0.2865, 0.1787, 0], ["Sn", "2a", 0, 0, 0], ["Sn", "2c", 0.5, 0.5, 0], ["Ge", "4g", 0, 0.3772, 0], ["Ge", "4j", 0.5, 0, 0.1108]], "relaxed_in": "r²SCAN", "starting_structure": "a calculated one from the Alexandria database"}, "values": {"sites": {"Ba1": {"Vzz_1e21_V_per_m2": 15.5, "asymmetry": 0.2, "Vzz_axis": "along a", "isotope": "137Ba", "quadrupole_coupling_size_MHz": 88.2, "highest_NQR_line_MHz": 44.4}, "Ba2": {"Vzz_1e21_V_per_m2": 7.71, "asymmetry": 0.8, "Vzz_axis": "along b", "isotope": "137Ba", "quadrupole_coupling_size_MHz": 44.0, "highest_NQR_line_MHz": 24.2}, "Ba3": {"Vzz_1e21_V_per_m2": -11.9, "asymmetry": 0.43, "Vzz_axis": "at 24° to its shortest bond (to Ge)", "isotope": "137Ba", "quadrupole_coupling_size_MHz": 68.0, "highest_NQR_line_MHz": 35.0}, "Sn1": {"Vzz_1e21_V_per_m2": -10.1, "asymmetry": 0.29}, "Sn2": {"Vzz_1e21_V_per_m2": 7.76, "asymmetry": 0.16}, "Ge1": {"Vzz_1e21_V_per_m2": 14.5, "asymmetry": 0.48, "isotope": "73Ge", "quadrupole_coupling_size_MHz": 68.6, "highest_NQR_line_MHz": 11.2}, "Ge2": {"Vzz_1e21_V_per_m2": 8.99, "asymmetry": 0.52, "isotope": "73Ge", "quadrupole_coupling_size_MHz": 42.6, "highest_NQR_line_MHz": 6.94}}}, "ground_state": {"method": "r²SCAN", "program": "dft", "energy_above_hull_meV_per_atom": 72, "magnetic_order": "antiferromagnetic"}, "notes_on_the_results": {"notes": ["Where the asymmetry is near 1, Vzz's sign and axis say little.", "The remaining notes are on the crystal's structure and ground state.", "In r²SCAN, a gap as narrow as this crystal's is often half the real one, or less."]}, "run_times": {"this_property": ["r²SCAN single point with electric field gradients (18 atoms, 72 k-points, spin-polarised): 1.8 min on 16 vCPUs (Intel Xeon)."]}}